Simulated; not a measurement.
{"formula": "Ac2Mn2S5", "space_group": "C2/m", "property": "effective masses", "method": {"name": "r²SCAN without spin–orbit coupling or phonons, as the bare bands' conductivity masses, averaged over each edge's carriers at 300 K", "program": "The DFT code and BoltzTraP2 26.3.1", "known_error": "We have no test on magnets, whose masses depend strongly on the functional."}, "notes": ["A carrier's mass is the harmonic mean over directions.", "The distance to the next band is the least at one k-point, among the states within 0.1 eV of the edge.", "The masses are averaged over magnetic domains.", "The moments are held in their order, which a real crystal may have lost at 300 K. Another order, even of nearly the same energy, can halve or double a heavy mass.", "The remaining notes are on the crystal's structure and ground state.", "r²SCAN can choose the wrong magnetic order, or give one to a crystal that really has none."], "caution": "The crystal's structure or ground state is in some doubt; see the notes after the results.", "structure": {"cell": {"a": 13.329, "b": 4.158, "c": 8.066, "beta": 109.44}, "sites": [["Mn", "4i", 0.0591, 0, 0.7121], ["Ac", "4i", 0.3311, 0, 0.7927], ["S", "2a", 0, 0, 0], ["S", "4i", 0.127, 0, 0.4499], ["S", "4i", 0.3372, 0, 0.1778]], "relaxed_in": "r²SCAN", "starting_structure": "a calculated one from the Alexandria database"}, "values": {"electron_mass_mₑ": 0.65, "electron_masses_by_direction_mₑ": {"along b": 0.47, "at 7° from a": 0.65, "at 7° from the normal to the ab plane": 1.1}, "electron_density_of_states_mass_mₑ": 0.67, "effective_density_of_conduction_states_at_300_K_per_cm3": 1.4e+19, "distance_to_the_next_conduction_band_of_its_spin_eV": 0.82, "hole_mass_mₑ": 1.7, "hole_masses_by_direction_mₑ": {"at 20° from [10−1]": 0.97, "at 9° from [101]": 1.9, "along b": 4.2}, "hole_density_of_states_mass_mₑ": 3.5, "effective_density_of_valence_states_at_300_K_per_cm3": 1.6e+20, "distance_to_the_next_valence_band_of_its_spin_eV": 0.06}, "ground_state": {"method": "r²SCAN", "program": "dft", "energy_above_hull_meV_per_atom": 9, "magnetic_order": "antiferromagnetic"}, "notes_on_the_results": {"notes": ["The magnetic cell is twice as large as the crystal's primitive cell. That folds the bands, so the next band can be the same one, brought from another wavevector.", "The remaining notes are on the crystal's structure and ground state.", "Without a U, the gap in r²SCAN of a compound with moments on an open d shell can be several times too narrow."]}, "run_times": {"this_property": ["r²SCAN single point with band energies, 6 runs (18 atoms, 96 k-points, spin-polarised): from 40 s (bands at 1 k-point) to 5.7 min (bands at 320 k-points) on 16 vCPUs (Intel Xeon), summing to 17 min.", "BoltzTraP2, band interpolation and Boltzmann transport (18 atoms, 8 bands, 587 irreducible k-points): 5 s on 4 vCPUs (AMD EPYC).", "Together these used 4.4 vCPU-hours."]}}